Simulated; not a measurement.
{"step": "H2* → 2 H*", "covered_by": "CH*, 6 in the cell, or 4.8 a nm²", "face": "tetragonal WSi₂(112)", "about": "Part of a network of reactions for the thermal atomic layer deposition of WSi2 on itself. The slab was cut from the crystal at rev-vdW-DF2's lattice (a = 3.226, c = 7.858 Å), and is 8.4 Å thick, with its lowest 57% of atoms held and Si outermost. In rev-vdW-DF2 it had the lowest surface energy of 19 endings of 9 low-index faces that aren't polar, each in its smallest cell, at chemical potentials midway between those of the film's equilibria with its two neighbouring solids. In rev-vdW-DF2's tests of this slab with Cl, CO and an adatom, a finer k-mesh than the energies' moved an energy of adsorption by up to 0.005 eV (0.3%), a wider cell (where the site was the same) by 0.04 eV (2.4%), and more held layers by 0.09 eV (5.5%), where the percentages are of those energies' mean size. Its outer atoms shift off their symmetric places, in patterns that lie within 0.02 eV a cell of one another. The film is taken to be this form of the crystal, though it may grow in another, or be amorphous.", "method": "Plane-wave PAW DFT in our DFT code. rev-vdW-DF2 made the structures and vibrations, from starts that learned potentials proposed, and r²SCAN+rVV10, optB88-vdW and RPBE are single points on those structures. optB88-vdW is close kin to rev-vdW-DF2, so their agreement shows little. RPBE has no dispersion, so it binds large fragments too weakly, to the slab and to each other. A star marks what is adsorbed. Energies are electronic, with no zero-point energy unless they say so. PET-MAD ran with D3 dispersion. The slab is W24Si60, with its lowest 48 atoms held, in a cell of 1.24 nm² by 25 Å, with a dipole correction. Its k-mesh is 2×2 shifted for structures and 3×3 for energies, which are extrapolated from a Gaussian smearing of 0.2 eV. Each energy had a search for lower electronic states. rev-vdW-DF2's also tested for a magnet, and the other methods have spin only where it found one. In a bond or a structure the slab's atoms are marked (s) and the layer's (l), and z is from the slab's highest atom under the layer alone. Atoms count as bonded within 1.22 times the sum of their covalent radii plus 0.1 Å, and hollows of different stacking aren't told apart. Wavenumbers are with the slab held still, so by the reduced mass the stretch of a bond to one of its atoms is too low, by up to about half where that atom is much the lighter. The layer is held still too, so the stretch of a heavy atom's bond to one of its light atoms can be several times too low. The layer's copies are spectators, and whatever the equation names is added to them. Every structure has that same count, which stay whole on the slab but are arranged anew, and its energy is taken against the layer alone, as its own search arranged it, which needn't be the lowest way. What is added can squeeze the spectators into the rest of a small cell, which can cost more than on a wide face at this coverage. Only a metal atom that is added, bare or in a complex, may bond to spectators, and not if one of its ligands is their like. Any other bond to one counts as another species, and so as another step. Whether such a layer would form, or last at a process's temperature, isn't tested here. Each reactant and product is at its lowest found, in a cell of its own with the whole layer. But H2* was sought by landing the free molecule, so a lower form may lie behind a barrier. A path may pass through such a form, and the values still count from the given one.", "the_layer_alone_in_rev-vdW-DF2": {"copies_by_their_bonds": {"C to 2 Si and 1 W": 4, "C to 3 Si": 2}, "it_rebuilds_the_face": "It moves atoms of the slab by up to about 1.0 Å."}, "search": "The learned potential PET-MAD began 18 scans and 40 guesses with the bonds half made, tried tops in 96 further arrangements of the spectators, and refined the lowest. DFT tried 2 of its lowest paths, and a lower one may exist. Moves between sites, of the spectators too, are taken to be faster than the step.", "known_errors": ["Against 15 barriers of small molecules on Ru, Rh, Ir and NiAl, derived from measurements (three are those of functionals that match molecular beams, one of them RPBE), the mean absolute error was 0.41 eV (46% of the mean size) in rev-vdW-DF2, 0.50 (55%) in r²SCAN+rVV10, 0.35 (39%) in optB88-vdW and 0.16 (18%) in RPBE. On average rev-vdW-DF2 put the 7 from the gas 0.56 eV (77%) too low, the 5 splittings on the surface 0.29 eV (31%) too low and the 3 recombinations 0.28 eV (22%) too high. In rev-vdW-DF2, 29 differences between them of over 0.2 eV (0.87 on average) were 58% off, and 86% had the right sign. So rev-vdW-DF2 missed our pass mark (0.2 eV and 25%, with differences under 50% off and 85% right in sign). RPBE met it. Trends between faces are barely tested. No measured case had a halogen, a precursor or a large ligand, or was on Mo or a silicide.", "That check is of clean faces. Among spectators only two values were checked, water's binding among O on Ru and CO's barrier to burning among O on Rh (with 0.44 of a layer, against the measured 0.5), and the mean absolute error was 0.18 eV (20% of the mean size) in rev-vdW-DF2, 0.33 (37%) in r²SCAN+rVV10, 0.18 (21%) in optB88-vdW and 0.27 (30%) in RPBE. These are too few for a pass.", "A lower arrangement may exist. A fragment that is no step's reactant has seldom had such a start.", "Of 161 random states and tops on covered faces, a search twice as long from another seed found one lower by over 0.1 eV for 29 (18%), by 1.12 eV at most, and only a higher one for 25. It found one for 1 of the 2 that had none.", "In 14 random cases with no spin in the narrower cells, VASP's r²SCAN+rVV10 gave the saddles' heights over their two ends within 0.008 eV of this program's on average (1.0% of their mean size), and 0.04 eV at worst."], "outcome": "The top is a saddle that was converged on DFT's forces, with a negative curvature along its mode. DFT relaxations from its two sides gave the structures before and after it. Those could stop at 0.05 eV/Å, so either may be a shelf and no true minimum.", "top_above_the_reactants_eV": {"covered": {"rev-vdW-DF2": 0.64, "r²SCAN+rVV10": 0.65, "optB88-vdW": 0.69, "RPBE": 0.76, "range": "0.12 eV, 18% of their mean size (0.05 eV without RPBE)"}, "clean": {"rev-vdW-DF2": 0.65, "r²SCAN+rVV10": 0.6, "optB88-vdW": 0.72, "RPBE": 0.73}}, "top_above_the_free_molecule_eV": {"covered": {"rev-vdW-DF2": 0.55, "r²SCAN+rVV10": 0.57, "optB88-vdW": 0.59, "RPBE": 0.79, "range": "0.24 eV, 38% of their mean size (0.04 eV without RPBE)", "signs": "agree"}, "clean": {"rev-vdW-DF2": 0.59, "r²SCAN+rVV10": 0.55, "optB88-vdW": 0.64, "RPBE": 0.75}}, "top_above_the_products_eV": {"covered": {"rev-vdW-DF2": 1.97, "r²SCAN+rVV10": 2.18, "optB88-vdW": 2.0, "RPBE": 2.02, "range": "0.21 eV, 10% of their mean size (0.21 eV without RPBE)"}, "clean": {"rev-vdW-DF2": 1.73, "r²SCAN+rVV10": 1.92, "optB88-vdW": 1.8, "RPBE": 1.8}}, "reaction_energy_eV": {"covered": {"rev-vdW-DF2": -1.34, "r²SCAN+rVV10": -1.53, "optB88-vdW": -1.32, "RPBE": -1.26, "range": "0.27 eV, 20% of their mean size (0.21 eV without RPBE)", "signs": "agree"}, "clean": {"rev-vdW-DF2": -1.08, "r²SCAN+rVV10": -1.31, "optB88-vdW": -1.08, "RPBE": -1.06}}, "rise_of_the_top_from_the_clean_face_eV": {"rev-vdW-DF2": -0.03, "r²SCAN+rVV10": 0.02, "optB88-vdW": -0.05, "RPBE": 0.04, "range": "0.09 eV, of values near zero (0.07 eV without RPBE)", "signs": "differ, but only by RPBE's"}, "rates": {"about": "By transition-state theory, at kT/h over the highest in free energy of the top and the two sides, with no tunnelling, diffusion or count of equivalent paths. Where two fragments meet, a constant is per site, and is to be multiplied by both coverages. The adsorbate's atoms vibrate harmonically on a rigid slab, with imaginary modes and those under 50 cm⁻¹ raised to that, which understates the entropy of what is loosely bound. They leave out the layer's own vibrations and the entropy of its arrangements.", "°C": [200, 300, 400], "forward": {"rev-vdW-DF2_zero_point_change_to_the_top_eV": -0.01, "rev-vdW-DF2_prefactor_over_the_top_at_300_°C_per_s": "2.3e+10", "log10_rate_constant_per_s": {"rev-vdW-DF2": [3.9, 4.9, 5.6], "r²SCAN+rVV10": [3.8, 4.8, 5.5], "optB88-vdW": [3.4, 4.5, 5.2], "RPBE": [2.5, 3.8, 4.7], "range": [1.4, 1.1, 0.9], "range_without_RPBE": [0.5, 0.4, 0.4]}}, "backward": {"rev-vdW-DF2_zero_point_change_to_the_top_eV": -0.1, "rev-vdW-DF2_prefactor_over_the_top_at_300_°C_per_s": "9.5e+12", "log10_rate_constant_per_s": {"rev-vdW-DF2": [-7.1, -3.5, -1.0], "r²SCAN+rVV10": [-9.3, -5.4, -2.6], "optB88-vdW": [-7.4, -3.8, -1.3], "RPBE": [-7.6, -3.9, -1.4], "range": [2.2, 1.9, 1.6], "range_without_RPBE": [2.2, 1.9, 1.6]}}, "from_the_gas": {"about": "Of an ideal gas that is trapped at every collision, and then either leaves or takes this step, on 15 sites a nm². It assumes a free way to where the path begins, which may be a ready hole in the layer, so the real chance may be orders of magnitude lower.", "collisions_per_site_and_s_at_10_Pa": [57000.0, 52000.0, 48000.0], "log10_chance_per_collision_if_the_way_in_is_free": {"rev-vdW-DF2": [-7.6, -6.6, -5.8], "r²SCAN+rVV10": [-7.7, -6.7, -5.9], "optB88-vdW": [-8.0, -6.9, -6.1], "RPBE": [-10.1, -8.6, -7.6], "range": [2.5, 2.0, 1.8], "range_without_RPBE": [0.4, 0.3, 0.3]}}}, "in_rev-vdW-DF2": {"apart": {"H2*": "it lies clear of the slab", "H*": "H to 1 Si"}, "along_the_path": {"before": {"eV_against_the_top_on_the_structures_mesh": -0.55, "parting_H1–H2_Å": 0.75, "bonded": "it lies clear of the slab"}, "top": {"eV_against_the_top_on_the_structures_mesh": 0.0, "parting_H1–H2_Å": 0.9, "bonded": "no bond to the slab"}, "after": {"eV_against_the_top_on_the_structures_mesh": -1.55, "parting_H1–H2_Å": 3.25, "bonded": "H to 1 Si (×2)"}}, "at_the_top": {"bonds_to_the_slab_Å": "none, and the nearest contact is 2.00 Å", "own_bonds_Å": {"H1–H2": 0.9}, "bader_charge_e": -0.2, "bader_charges_e": {"H1": -0.1, "H2": -0.09}, "work_function_eV": {"the_layer_alone": 4.04, "with_it": 4.11}, "wavenumbers_cm-1": "603i 401 555 918 961 1791", "to_the_nearest_spectators_Å": ["H2–H(l) 2.66", "H1–C(l) 3.33", "H1–C(l) 4.26"], "structure_Å": "H1 0.00 0.00 1.20; H2 0.67 -0.60 1.19; H(l) 3.01 0.66 1.23; C(l) -3.08 0.76 0.18; C(l) 0.05 4.15 0.23"}}, "notes": ["The two faces' tops are bound in unlike ways, so their difference includes a change of path."], "notes_on_the_results": {"doubts": ["H2*, with the layer, moves an atom of the slab by about 1.01 Å, so it doesn't simply lie on the face as that was cut.", "H*, with the layer, moves an atom of the slab by about 1.1 Å, so it doesn't simply lie on the face as that was cut.", "The top, with the layer, moves an atom of the slab by about 1.1 Å, so it doesn't simply lie on the face as that was cut."]}, "run_times": ["a search for a fragment's layers with the learned potential PET-MAD (120 atoms): 2,412 s on 16 vCPUs (AMD EPYC).", "anneals by molecular dynamics, and relaxations with a learned potential, and not DFT (96 atoms): 103 s on one shared H100.", "relaxations with a learned potential, and not DFT (96 atoms): 2 s on one shared H100.", "rev-vdW-DF2 relaxation of a slab in our DFT code, 5 runs (96 atoms): 89 to 97 s each on 16 vCPUs (AMD EPYC, Intel Xeon).", "rev-vdW-DF2 single point on a slab in our DFT code, with a search for lower electronic states, 3 runs (96 to 98 atoms): 31 to 376 s each on 16 vCPUs (AMD EPYC).", "a search for a fragment's poses with the learned potential PET-MAD (86 atoms): 230 s on 16 vCPUs (AMD EPYC).", "a search for a step's saddles with the learned potential PET-MAD, 2 runs (86 to 98 atoms): 825 to 2,541 s each on 16 vCPUs (AMD EPYC).", "a search for a fragment's poses among spectators with the learned potential PET-MAD (98 atoms): 563 s on 16 vCPUs (Intel Xeon).", "rev-vdW-DF2 search for a saddle and its ends in our DFT code, with the learned potential PET-MAD choosing the steps (98 atoms): 649 s on 16 vCPUs (AMD EPYC).", "r²SCAN+rVV10 single point on a slab in our DFT code, with a search for lower electronic states, 2 runs (96 to 98 atoms): 144 to 209 s each on 16 vCPUs (AMD EPYC, Intel Xeon).", "optB88-vdW single point on a slab in our DFT code, with a search for lower electronic states, 2 runs (96 to 98 atoms): 61 to 122 s each on 16 vCPUs (AMD EPYC, Intel Xeon).", "RPBE single point on a slab in our DFT code, with a search for lower electronic states, 2 runs (96 to 98 atoms): 46 to 56 s each on 16 vCPUs (AMD EPYC).", "rev-vdW-DF2 force constants of an adsorbate by finite differences in our DFT code (98 atoms): 117 s on 16 vCPUs (AMD EPYC)."]}